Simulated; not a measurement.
{"formula": "BaPd2P2", "space_group": "P4/mmm", "property": "electric field gradients and quadrupole couplings", "method": {"name": "r²SCAN", "program": "dft", "known_error": "In our tests on 74 crystals, 83 quadrupole couplings of various elements lay typically 10% from the measured ones, and within 25% four times in five, though small ones can be far off."}, "notes": ["The gradients are for atoms at rest. Vzz is the tensor's principal value of largest size. A coupling is the size of eQVzz/h, for the isotope's tabulated quadrupole moment Q (Stone, IAEA, INDC(NDS)-0833, 2021)."], "caution": "Some of these results are doubtful; see the notes after them.", "values": {"sites": {"Ba": {"Vzz_1e21_V_per_m2": -5.85, "asymmetry": 0.0, "Vzz_axis": "along c", "isotope": "137Ba", "quadrupole_coupling_size_MHz": 33.4, "highest_NQR_line_MHz": 16.7}, "Pd": {"Vzz_1e21_V_per_m2": null}, "P": {"Vzz_1e21_V_per_m2": 3.75, "asymmetry": 0.0}}}, "structure": {"cell": {"a": 4.277, "c": 5.727}, "sites": [["Ba", "1a", 0, 0, 0], ["Pd", "2e", 0, 0.5, 0.5], ["P", "2h", 0.5, 0.5, 0.2931]], "relaxed_in": "r²SCAN", "starting_structure": "a calculated one from the Materials Project"}, "ground_state": {"method": "r²SCAN", "program": "dft", "energy_above_hull_meV_per_atom": 0, "magnetic_order": "none"}, "notes_on_the_results": {"notes": ["In 10²¹ V/m², Vzz comes out as +7.73 (asymmetry 0.25) at Pd. That isn't given as a value, since it's what is left of large parts that cancel, on which our codes have disagreed.", "At P, a coarser mesh of k-points may change the gradient by up to a quarter, or by 0.04 × 10²¹ V/m² where it is small.", "The remaining notes are on the crystal's structure and ground state.", "Learned potentials relaxed some other structures of this formula and put them higher, and DFT didn't calculate them, so one may still be lower."]}, "run_times": {"this_property": ["r²SCAN single point with electric field gradients, 2 runs (5 atoms): 8 s (1,792 k-points) and 13 s (3,872 k-points) on 4 vCPUs (AMD EPYC)."]}}